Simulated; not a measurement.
{"material": "amorphous SiO₂/largely crystalline HfO₂ with an oxide layer of 50% Ca and 50% Ta", "family": "dipole layers between amorphous silica and largely crystalline hafnia", "design": {"dopant": "Ta", "codopant": "Ca", "share": 50}, "added_cations_1e14_per_cm2": {"Ca": 3.63, "Ta": 3.63}, "method": "Learned potentials made this structure. NEP89 quenched the two films, and PET-MAD relaxed them, and then, with every mass set to 25 u, melted the middle of the stack at 5000 K, held it at 3200 K for 4.5 ps, cooled it to 1400 K in 9 ps and then to 100 K, and relaxed it. r²SCAN at 500 eV (PAW, Γ point, dipole correction) then relaxed it for up to 12 steps, towards 0.12 eV/Å. Atoms tagged 0 stayed where the potentials put them, and those tagged 2 moved as one body. The undoped stacks' and crystalline oxides' values were calculated beforehand in the DFT code, with the same PAW files. A threshold shift is the vacuum step of a blank, which is the same stack with a layer of HfO₂, less this stack's.", "check_against_measurements": "This method missed its check: for six elements, differences between mean shifts were 0.32 V off, where 0.25 was allowed and predicting no change gives 0.44. That supports a large change's direction, and not its size. The other quantities are unchecked. No measured shift was compared for Ca.", "limits": "There is no silicon channel, gate metal or fixed charge, and the layer was put at the interface by hand. The potentials have no explicit long-range electrostatics. PET-MAD's energies favour large dipoles more than r²SCAN's do, so it probably exaggerates differences between layers. The slab's free faces can set its gap. The melt's height is fixed by an assumed volume for each oxide, which the added thickness mostly repeats.", "note": "This is one small glass. Its step scatters from glass to glass by 0.6 to 1.2 V, depending on the layer, so only the mean of many is a prediction. A state's shares are as the DFT code divides it among the atoms, and another division would give other shares.", "zero_of_the_shifts": "The blank only adds HfO₂ to HfO₂, which should shift nothing, yet its vacuum step lies 0.26 ± 0.05 V from that of the stack with no layer, for an unknown cause. So the zero of these shifts is unsure by about that much, and those from the blank were mostly more negative than the measured ones.", "threshold_shift_of_all_cells_V": {"mean": -0.554, "standard_error": 0.076, "cells": 128, "mean_from_the_stack_with_no_layer": -0.289}, "r2SCAN": {"vacuum_step_hafnia_less_silica_eV": -1.202, "slab_gap_eV": 4.037, "highest_filled_state_shares": {"O": 0.95, "Si": 0.0, "Hf": 0.03, "Ca": 0.01, "Ta": 0.01}, "lowest_empty_state_shares": {"O": 0.38, "Si": 0.01, "Hf": 0.18, "Ca": 0.01, "Ta": 0.43}, "threshold_shift_V": -0.322, "largest_force_left_eV_per_angstrom": 0.208, "dopants": {"Ca": {"effective_coordination_number": 5.38, "oxygen_bond_angstrom": 2.371, "share_of_its_oxygens_on_Si": 0.45, "share_of_its_oxygens_on_Hf": 0.5}, "Ta": {"effective_coordination_number": 5.24, "oxygen_bond_angstrom": 1.948, "share_of_its_oxygens_on_Si": 0.2, "share_of_its_oxygens_on_Hf": 0.7}}, "Si_O_Si_bridges": 44, "oxygens_on_one_Si": 9, "O_O_bonds": 0}, "structure_from_the_learned_potentials": {"cell_angstrom": [10.5, 10.5, 29.0], "elements": "O Si Si O O O Si O O O O Si O Si Si O Si Si O O O Si Si O O O O O O O O O Si O O O Si Si O O O Si O O O O Si O Si O Si O O O O Si O O Si Si O O Si Si O O Si O Si O O O Hf O O Hf O O Hf O O O Hf Hf Hf O O Hf O O Hf O O Hf O O O Hf O O O O O O Hf Hf O O O O O O O O O O O Hf Hf O O O O O O Hf Hf O O Hf O O Hf Hf Hf O O O O Hf O Hf Hf Hf O O O Ca O Ca Ca O O O Ta O O Ta O Ta O Ca O O Ta O", "tags": "1101111001111010111110111011011110010100000000110000011001111100100100001221221122211221221112221111111221112112122212211121221222112222211112211111111111111111111111", "positions_angstrom": [[1.267, 2.451, 9.784], [1.524, 7.859, 9.365], [0.545, 3.571, 8.906], [0.294, 2.832, 12.355], [10.428, 4.564, 10.079], [9.775, 1.02, 15.319], [5.935, 2.984, 11.272], [4.433, 6.752, 5.319], [5.133, 9.379, 5.815], [9.352, 9.036, 10.669], [4.858, 5.546, 9.568], [9.918, 6.051, 10.392], [6.251, 8.2, 14.884], [8.955, 9.348, 6.955], [4.813, 9.224, 11.894], [5.259, 4.156, 5.375], [9.565, 8.313, 12.11], [6.596, 8.548, 13.38], [0.405, 9.026, 12.793], [5.665, 1.617, 10.405], [9.945, 6.72, 11.874], [8.358, 6.497, 8.209], [1.73, 9.638, 11.988], [7.228, 0.873, 16.116], [4.544, 3.396, 11.954], [4.256, 7.725, 7.756], [8.438, 6.307, 9.822], [0.183, 7.013, 9.357], [6.817, 6.023, 8.133], [3.473, 2.052, 16.18], [8.178, 8.416, 12.97], [5.931, 9.998, 12.828], [5.852, 0.253, 9.564], [9.848, 2.943, 7.932], [9.446, 10.3, 8.169], [5.499, 7.746, 12.294], [4.066, 5.213, 5.753], [0.544, 1.841, 11.16], [5.896, 3.523, 7.785], [5.955, 1.586, 5.86], [10.474, 4.151, 5.642], [6.244, 3.152, 6.239], [1.408, 8.662, 7.992], [2.59, 8.597, 5.752], [10.284, 9.016, 6.03], [8.441, 7.936, 7.529], [6.715, 3.394, 14.085], [1.873, 4.411, 15.59], [6.064, 0.06, 6.473], [7.864, 3.404, 6.053], [1.165, 8.214, 6.459], [2.559, 4.74, 5.305], [1.379, 4.453, 7.808], [7.404, 10.376, 9.712], [1.64, 0.701, 11.626], [1.242, 4.994, 6.257], [0.971, 6.608, 6.288], [2.644, 6.696, 9.487], [8.541, 1.818, 15.958], [9.016, 10.358, 9.76], [4.919, 9.629, 10.335], [6.673, 4.001, 10.193], [9.262, 3.897, 6.717], [3.867, 6.323, 8.546], [1.732, 8.832, 10.591], [5.434, 0.229, 7.973], [4.122, 8.143, 6.158], [9.704, 1.089, 10.54], [6.134, 4.733, 8.846], [9.126, 5.378, 7.359], [7.634, 10.082, 6.316], [3.843, 5.244, 7.352], [1.991, 0.21, 19.137], [5.665, 7.628, 21.878], [5.663, 10.351, 21.685], [9.158, 2.094, 19.261], [9.164, 7.627, 21.877], [7.416, 5.141, 23.639], [2.003, 6.578, 15.044], [7.495, 6.452, 20.137], [9.167, 10.351, 21.685], [0.414, 2.701, 23.689], [9.164, 3.848, 23.266], [9.204, 5.37, 19.45], [5.748, 0.288, 19.465], [3.913, 5.142, 23.64], [9.162, 2.377, 21.877], [5.792, 7.227, 19.362], [3.913, 7.95, 23.692], [7.414, 2.7, 23.695], [9.28, 9.091, 19.688], [1.128, 7.02, 17.206], [10.46, 6.138, 14.913], [9.166, 9.098, 23.268], [0.415, 7.95, 23.691], [0.415, 10.392, 23.642], [5.601, 7.734, 17.419], [2.039, 3.824, 19.897], [4.029, 3.618, 20.147], [8.145, 3.08, 14.903], [7.808, 6.581, 16.22], [2.236, 2.47, 18.411], [0.454, 6.364, 20.073], [0.413, 5.142, 23.64], [2.165, 3.848, 23.266], [5.828, 6.006, 16.197], [3.889, 6.898, 19.987], [9.785, 8.747, 15.905], [7.414, 10.39, 23.642], [3.843, 0.706, 19.979], [7.881, 3.767, 19.598], [9.166, 5.101, 21.682], [10.475, 3.689, 19.725], [2.165, 10.35, 21.685], [5.665, 5.102, 21.683], [5.665, 2.377, 21.879], [5.956, 5.41, 18.323], [5.665, 3.848, 23.266], [7.414, 6.513, 22.166], [6.789, 9.036, 19.52], [5.626, 2.16, 18.165], [8.977, 2.484, 17.346], [2.165, 2.376, 21.877], [7.334, 1.344, 20.099], [3.914, 2.701, 23.692], [3.914, 1.261, 22.168], [5.839, 3.759, 19.423], [7.415, 7.949, 23.693], [2.163, 5.101, 21.683], [2.165, 9.097, 23.267], [0.429, 1.166, 20.053], [4.484, 10.419, 15.264], [0.413, 6.512, 22.165], [5.665, 9.098, 23.268], [0.413, 1.262, 22.166], [2.164, 7.628, 21.875], [3.914, 10.392, 23.643], [1.33, 0.216, 17.227], [9.66, 5.179, 17.552], [1.965, 7.266, 18.971], [2.432, 5.092, 18.412], [7.413, 1.262, 22.168], [3.914, 6.513, 22.165], [4.014, 8.799, 16.437], [7.015, 2.985, 12.526], [3.042, 8.922, 18.229], [5.599, 2.363, 14.677], [3.545, 1.444, 13.606], [3.959, 6.826, 15.774], [7.548, 9.088, 16.778], [10.427, 3.833, 14.225], [1.68, 0.517, 14.307], [3.308, 9.465, 12.494], [5.294, 10.241, 17.548], [5.248, 1.313, 16.32], [0.819, 8.99, 19.572], [8.975, 0.05, 18.535], [2.909, 3.732, 16.97], [2.552, 6.237, 13.275], [0.715, 10.14, 15.592], [4.591, 4.362, 16.599], [4.412, 5.593, 12.397], [9.08, 7.627, 18.388], [6.203, 4.923, 14.349], [9.68, 6.788, 16.543], [2.139, 8.649, 15.42]]}, "structure_after_r2SCAN": {"cell_angstrom": [10.5, 10.5, 29.0], "elements": "O Si Si O O O Si O O O O Si O Si Si O Si Si O O O Si Si O O O O O O O O O Si O O O Si Si O O O Si O O O O Si O Si O Si O O O O Si O O Si Si O O Si Si O O Si O Si O O O Hf O O Hf O O Hf O O O Hf Hf Hf O O Hf O O Hf O O Hf O O O Hf O O O O O O Hf Hf O O O O O O O O O O O Hf Hf O O O O O O Hf Hf O O Hf O O Hf Hf Hf O O O O Hf O Hf Hf Hf O O O Ca O Ca Ca O O O Ta O O Ta O Ta O Ca O O Ta O", "tags": "1101111001111010111110111011011110010100000000110000011001111100100100001221221122211221221112221111111221112112122212211121221222112222211112211111111111111111111111", "positions_angstrom": [[1.408, 2.455, 9.646], [1.513, 7.875, 9.396], [0.545, 3.571, 8.906], [0.76, 2.622, 12.294], [10.423, 4.491, 10.112], [10.083, 0.526, 14.839], [5.998, 2.833, 11.161], [4.433, 6.752, 5.319], [5.133, 9.379, 5.815], [9.279, 8.994, 10.639], [4.857, 5.531, 9.566], [9.961, 6.008, 10.346], [6.299, 7.972, 14.708], [8.955, 9.348, 6.955], [4.993, 9.004, 11.702], [5.259, 4.156, 5.375], [9.634, 8.253, 12.046], [6.716, 8.376, 13.227], [0.403, 8.959, 12.807], [5.496, 1.54, 10.32], [10.026, 6.679, 11.806], [8.358, 6.497, 8.209], [1.891, 9.633, 12.122], [7.501, 0.338, 15.657], [4.702, 3.271, 11.994], [4.256, 7.725, 7.756], [8.464, 6.27, 9.812], [0.227, 6.922, 9.27], [6.817, 6.023, 8.133], [3.701, 1.6, 15.708], [8.303, 8.276, 12.982], [6.098, 9.806, 12.636], [5.922, 0.213, 9.517], [9.848, 2.943, 7.932], [9.446, 10.3, 8.169], [5.716, 7.541, 12.108], [4.066, 5.213, 5.753], [0.876, 1.703, 11.017], [5.896, 3.523, 7.785], [5.955, 1.586, 5.86], [10.474, 4.151, 5.642], [6.244, 3.152, 6.239], [1.408, 8.662, 7.992], [2.59, 8.597, 5.752], [10.284, 9.016, 6.03], [8.441, 7.936, 7.529], [7.007, 2.969, 13.792], [2.161, 3.955, 15.172], [6.064, 0.06, 6.473], [7.864, 3.404, 6.053], [1.165, 8.214, 6.459], [2.559, 4.74, 5.305], [1.379, 4.453, 7.808], [7.506, 10.63, 9.732], [2.026, 0.59, 11.327], [1.242, 4.994, 6.257], [0.971, 6.608, 6.288], [2.691, 6.749, 9.517], [8.827, 1.263, 15.526], [9.098, 10.371, 9.77], [5.165, 9.424, 10.165], [6.666, 3.963, 10.167], [9.262, 3.897, 6.717], [3.867, 6.323, 8.546], [1.561, 8.767, 10.686], [5.434, 0.229, 7.973], [4.122, 8.143, 6.158], [9.966, 0.992, 10.53], [6.134, 4.733, 8.846], [9.126, 5.378, 7.359], [7.634, 10.082, 6.316], [3.843, 5.244, 7.352], [2.295, -0.346, 18.633], [5.972, 7.051, 21.43], [5.97, 9.774, 21.236], [9.459, 1.524, 18.829], [9.471, 7.05, 21.428], [7.723, 4.564, 23.191], [2.242, 6.121, 14.652], [7.818, 5.884, 19.701], [9.474, 9.774, 21.236], [0.72, 2.124, 23.241], [9.471, 3.272, 22.818], [9.509, 4.8, 19.007], [6.037, -0.268, 19.018], [4.22, 4.565, 23.191], [9.469, 1.8, 21.428], [6.091, 6.669, 18.978], [4.22, 7.373, 23.243], [7.721, 2.123, 23.246], [9.61, 8.548, 19.297], [1.391, 6.488, 16.804], [10.692, 5.713, 14.534], [9.472, 8.521, 22.82], [0.722, 7.373, 23.242], [0.722, 9.815, 23.193], [5.797, 7.179, 17.085], [2.338, 3.24, 19.476], [4.325, 3.03, 19.736], [8.43, 2.565, 14.547], [8.038, 6.226, 15.826], [2.531, 1.914, 17.973], [0.749, 5.819, 19.629], [0.72, 4.565, 23.191], [2.472, 3.271, 22.817], [6.072, 5.489, 15.874], [4.185, 6.345, 19.562], [10.074, 8.292, 15.572], [7.721, 9.814, 23.193], [4.137, 0.134, 19.525], [8.19, 3.194, 19.161], [9.473, 4.524, 21.233], [10.773, 3.129, 19.255], [2.472, 9.773, 21.236], [5.972, 4.525, 21.235], [5.972, 1.8, 21.43], [6.279, 4.854, 17.936], [5.972, 3.271, 22.818], [7.721, 5.936, 21.717], [7.076, 8.481, 19.079], [5.895, 1.626, 17.735], [9.311, 1.9, 16.913], [2.472, 1.799, 21.428], [7.618, 0.785, 19.652], [4.221, 2.124, 23.244], [4.221, 0.684, 21.719], [6.139, 3.193, 19.02], [7.722, 7.372, 23.245], [2.47, 4.524, 21.234], [2.471, 8.52, 22.818], [0.732, 0.594, 19.604], [4.624, 10.009, 14.871], [0.72, 5.935, 21.717], [5.972, 8.521, 22.82], [0.72, 0.685, 21.718], [2.471, 7.051, 21.426], [4.221, 9.815, 23.194], [1.563, -0.304, 16.722], [9.864, 4.629, 17.061], [2.27, 6.744, 18.537], [2.703, 4.547, 18.024], [7.72, 0.685, 21.719], [4.221, 5.936, 21.717], [4.36, 8.297, 15.948], [7.222, 2.612, 12.221], [3.322, 8.408, 17.766], [5.871, 1.948, 14.348], [3.648, 1.486, 13.273], [4.242, 6.296, 15.299], [7.793, 8.6, 16.499], [10.606, 3.472, 14.114], [1.998, -0.097, 13.677], [3.496, 9.103, 12.219], [5.62, 9.704, 17.094], [5.5, 0.812, 15.887], [1.127, 8.45, 19.128], [9.252, -0.525, 18.12], [3.162, 3.234, 16.559], [2.65, 5.914, 12.85], [0.935, 9.578, 15.108], [4.852, 3.849, 16.24], [4.531, 5.492, 11.992], [9.388, 7.084, 18.007], [6.605, 4.494, 14.119], [9.907, 6.299, 16.17], [2.412, 8.169, 15.015]]}, "run_times": ["melt and quench of 2 cells with the learned potential PET-MAD, 64 runs (166 atoms): 2,098 to 5,606 s each on 4 vCPUs (AMD EPYC, Intel Xeon).", "r²SCAN relaxation, 128 runs (166 atoms): 123 to 838 s each on 16 vCPUs (AMD EPYC, Intel Xeon).", "HSE06 single point, 4 runs (166 atoms): 647 to 908 s each on 16 vCPUs (AMD EPYC, Intel Xeon)."]}